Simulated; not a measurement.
{"formula": "TlCuNpSe3", "space_group": "Cmcm", "property": "relaxed structure and formation energy", "method": {"name": "r²SCAN+rVV10", "program": "dft", "known_error": "On compounds of Pa to Cm in our tests, with or without rVV10, it missed over 50 measured formation enthalpies by 0.07 to 0.08 eV per atom and 147 volumes by 2.2% on average."}, "notes": ["A learned potential took the relaxation's first steps, and DFT finished it. No distortion of lower symmetry was looked for, except any that an order of spins or orbitals brings, so the crystal may be unstable against one.", "The values with spin–orbit coupling rest on a further run, with no atom moved and the spins started along c. All the others leave it out. With Pa to Cm we haven't tested the coupling's effect on the formation energy against measurement, and it can differ much between functionals and between programs.", "The hull is built from a list of measured and predicted phases of these elements, in the same method. Most of those were relaxed by a learned potential and then loosely by DFT, which in a few left the potential's cell as it was.", "In our tests the cohesive energies of 22 transition metals missed by 0.4 eV per atom on average, and a compound carries its elements' errors in proportion.", "In our tests the cohesive energies of Th to Cm missed by up to 1 eV per atom.", "Without spin–orbit coupling, which lowers free atoms of Tl, Pb, Bi and Po, the cohesive energy is too high.", "A label such as Se1 counts that element's sites, in the structure's order.", "The formation energy is relative to hcp Tl, fcc Cu, α-Np and trigonal Se.", "Our list of phases has no other structure of this formula, so none was compared.", "A partly filled 5f shell has several states in r²SCAN, and a calculation can end in one that is up to 0.1 eV per atom above the lowest, with another gap and another ranking of the magnetic orders.", "The moments on neptunium are the spins alone, without the orbital moment, which opposes the spin and is usually as large or larger. The real moments on neptunium, and their order, may be quite different, or they may vanish.", "Neptunium has no stable isotope, so this crystal is radioactive.", "r²SCAN+rVV10 can choose the wrong magnetic order, or give one to a crystal that really has none."], "caution": "Some of these results are doubtful; see the notes after them.", "structure": {"cell": {"a": 4.074, "b": 14.24, "c": 10.623}, "sites": [["Tl", "4c", 0, 0.2522, 0.25], ["Cu", "4c", 0, 0.5357, 0.25], ["Np", "4a", 0, 0, 0], ["Se", "4c", 0, 0.9354, 0.25], ["Se", "8f", 0, 0.3693, 0.5611]], "relaxed_in": "r²SCAN+rVV10", "before_relaxation": {"source": "a calculated one from the Alexandria database", "space_group": "Cmcm", "cell": {"a": 4.093, "b": 14.778, "c": 10.627}, "sites": [["Tl", "4c", 0, 0.2474, 0.25], ["Cu", "4c", 0, 0.5325, 0.25], ["Np", "4a", 0, 0, 0], ["Se", "4c", 0, 0.9348, 0.25], ["Se", "8f", 0, 0.3746, 0.5606]]}}, "values": {"formation_energy_eV_per_atom": -1.054, "energy_above_hull_meV_per_atom": 0, "cohesive_energy_eV_per_atom": 4.3, "band_gap_eV": 0.78, "gap_is_direct": false, "least_direct_gap_eV": 0.92, "density_g_per_cm3": 8.0, "volume_Å3_per_atom": 25.68, "magnetic_order": "antiferromagnetic", "kind_of_order_is_decided_in_this_method": true, "net_moment_μB_per_formula_unit": 0.0, "formation_energy_with_spin_orbit_eV_per_atom": -1.019, "band_gap_with_spin_orbit_eV": 0.76, "dimensions_of_bonding": 3, "is_polar": false, "nearest_neighbours_Å": {"Cu–Se": 2.42, "Np–Se": 2.81, "Tl–Se": 3.31}, "neighbours": {"Tl": "8 Se (2 at 3.31, 4 at 3.34 and 2 at 3.70 Å) and 2 Cu at 3.69 Å", "Cu": "4 Se (2 at 2.42 and 2 at 2.49 Å) [CuSe₄ tetrahedron]", "Np": "6 Se (2 at 2.81 and 4 at 2.83 Å) [NpSe₆ octahedron]", "Se1": "2 Cu at 2.49 Å (110° apart), 2 Np at 2.81 Å and 2 Tl at 3.31 Å", "Se2": "1 Cu at 2.42 Å, 2 Np at 2.83 Å and 3 Tl (2 at 3.34 and 1 at 3.70 Å)"}, "shortest_distances_of_other_pairs_Å": {"Cu–Np": 3.39}, "lowest_mixture_of_other_formulas": [{"formula": "Tl2Cu2NpSe4", "space_group": "C2/m", "share_of_atoms": 0.75, "formation_energy_eV_per_atom": -0.816, "structure_is_from": "Alexandria"}, {"formula": "NpSe2", "space_group": "Pbcm", "share_of_atoms": 0.25, "formation_energy_eV_per_atom": -1.643, "structure_is_by_analogy": true}], "energy_above_that_mixture_meV_per_atom": -31}, "notes_on_the_results": {"notes": ["Through its 8 Se, Tl shares faces with 2 Tl, edges with 4 Tl, 3 Cu and 6 Np, and corners with 4 Cu and 4 Np. Through its 4 Se, Cu shares edges with 3 Tl and 4 Np, and corners with 4 Tl and 2 Cu (Cu–Se–Cu 110°). Through its 6 Se, Np shares edges with 6 Tl, 4 Cu and 2 Np, and corners with 4 Tl and 2 Np (Np–Se–Np 142°).", "The relaxed crystal is itself among the listed phases, one built by analogy with a form of TlCuThSe₃.", "Its gap is called direct or indirect in the zone of the magnetic cell, which is twice as large as the crystal's primitive cell and folds its bands. r²SCAN puts the filled 5f levels of neptunium too high and the empty ones too low, so the real gap may be much wider than r²SCAN's.", "Spin–orbit coupling changes the gap by at most a third, and on average narrows the direct gaps by under a third of the least one, so the bands are taken not to be inverted by it. Its band edges weren't searched for again with spin–orbit coupling, so its gap with that may be too wide."]}, "run_times": {"relaxation_and_ground_state": ["The learned potential PET-OMat, first guess at the structure, which DFT may not use (12 atoms): 8 s on 4 vCPUs (AMD EPYC).", "r²SCAN+rVV10 single point (12 atoms, 48 k-points, spin-polarised): 12 min on 4 vCPUs (Intel Xeon).", "r²SCAN+rVV10 single point, 13 runs (spin-polarised, light settings): from 28 s (12 atoms, 120 k-points) to 6.2 min (24 atoms, 90 k-points) on 16 vCPUs, summing to 39 min.", "r²SCAN+rVV10 relaxation, 7 runs (spin-polarised): from 1.9 min (12 atoms, 144 k-points, 6 steps) to 19 min (24 atoms, 96 k-points, 6 steps) on 16 vCPUs, summing to 65 min.", "r²SCAN+rVV10 single point with band energies, 4 runs (24 atoms, spin-polarised): from 76 s (20 k-points, bands at 13 k-points) to 9.3 min (72 k-points, bands at 11 k-points) on 16 vCPUs, summing to 27 min.", "r²SCAN+rVV10+SOC single point with band energies (24 atoms, 20 k-points, bands at 13 k-points): 21 min on 16 vCPUs (Intel Xeon).", "Together these used 41 vCPU-hours."]}}